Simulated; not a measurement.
{"title": "Selective deposition: binding and first reactions of aniline on amorphous Al₂O₃ with 7.2 OH per nm²", "notation": "A star marks what is bound to the surface.", "series": [{"series": "Selective deposition: aniline on each surface", "what_changes": "the surface"}, {"series": "Selective deposition: each inhibitor on amorphous Al₂O₃ with 7.2 OH per nm²", "what_changes": "the inhibitor"}], "method": {"slab": "The slab was cut from a glass that the learned potential PET-MAD-S 1.6 quenched from the melt, and that r²SCAN+rVV10 relaxed to zero stress. Its lower part is held, and carries three split water molecules. That potential placed the water, and annealed the slab, and r²SCAN+rVV10 then chose among several forms. For this record DFT relaxed all but the 52 held atoms of the slab's 111 (Al₃₆H₁₄O₆₁), in a periodic cell of 10.36 by 10.70 Å at 90° (1.11 nm²) that is 32.5 Å high.", "dft": "Plane-wave PAW DFT, with a cutoff of 540 eV (around which the plane waves fade out), the Γ point alone, Gaussian smearing of 0.01 eV and a dipole correction. Each gas is one molecule in a box, at the same cutoff. Structures were converged on r²SCAN+rVV10's own forces, to 0.03 eV/Å unless a doubt says otherwise, by our optimiser, in which a learned potential only chooses the next point. Each energy is then a single point with a search for lower electronic states, magnetic ones included. The values in HSE06-D3(BJ), optB88-vdW, rev-vdW-DF2 and ωB97M-V are such single points on r²SCAN+rVV10's structures, and not those methods' own minima or saddles.", "search_for_poses": "Poses of the whole molecule were proposed by the learned potential PET-MAD-S 1.6.0 and another learned potential, from 240 starts and by brief heating. DFT relaxed 7 of the lowest. The bound state is the lowest that stayed whole, of those and of the reactions' own starts, and a lower one may exist.", "search_for_reactions": "The sorts of reaction were chosen by rule, from the molecule's groups and the face's sites. Each was searched with the potential PET-MAD (PET-MAD-S 1.6, learned from r²SCAN without spin), with D3(BJ) added, from many docked starts at a few sites of each kind and from the lowest poses, by climbing from half-made bonds and by driving them. A second search with a learned potential proposed further paths. DFT followed the likeliest paths of the likeliest sorts, going by their tops and by how firmly their products are held. A product is its own path's, and a lower one may lie at another site. A saddle has a negative curvature in DFT, and was followed down on both sides. No barrier was searched for between the gas, the bound state and a path's own start. A lower path, or another reaction altogether, may exist.", "warnings": "The optimiser's points go through the program's interface for dynamics, which can warn of a trajectory's energy whenever the search jumps to an unrelated structure. A real change of electronic state at a given structure shows against its single point, and is then listed as a doubt.", "states": "All of these are r²SCAN+rVV10's, unless a key names another method. An atom's number is its place in the cell, and a bonded neighbour is any atom within about 1.3 times the sum of the covalent radii, which at a saddle can be a mere contact. Energies count from the surface before the step, with any arriving gas far away. An imaginary wavenumber is from DFT's curvature along a direction that the optimiser's model gave, so its size is a lower limit. A slab's gap and edges are those of the whole thin slab at its k-points, surface states and underside included, so they aren't the material's own. Where a molecule has no bound empty level, its LUMO is a state of its box. The dipole is the whole cell's, and is positive where its positive end is on top. Lists of vibrations hold the other atoms still, and so can give a smaller imaginary one. Positions are those of the molecule and the atoms that hold it, with the vacuum along +z."}, "known_errors": ["This method's transition states missed our check against measurements: r²SCAN+rVV10 put 18 of 19, mostly of small molecules on silicon and metals, lower against the gas than experiments do, and was off by 0.38 eV on average (76% of their mean size, or 3.7 decades in a rate at 250 °C), and rev-vdW-DF2 by 0.30 eV (59%). A second check judged r²SCAN+rVV10's mean errors by pass marks that we fixed beforehand. Its measurements are mostly of small molecules, and its desorptions mostly of weakly bound ones, near 200 K. The 55 free-energy barriers to desorption from metals were 22% off, mostly too high, which passes, but is no better than guessing one value for all (rev-vdW-DF2 was 30% off, mostly too low, and misses). Without Au and Ag r²SCAN+rVV10's error is 32%, which would miss. The 31 on bare oxides and graphite were 18% off, which passes (rev-vdW-DF2 was 29% off, and misses). The 20 prefactors of desorption were 1.5 decades off, mostly too high, which only just passes, but is no better than guessing one value for all. The 16 free-energy barriers to a first reaction on metals were 26% off, mostly too low, which misses (rev-vdW-DF2 was 26% off, mostly too low, and misses). The 14 free-energy barriers to a layer's decomposition on metals were 51% off, mostly too high, which misses, and is no better than guessing one value for all (rev-vdW-DF2 was 50% off, and misses). The worst was four times too high, in a perfect layer that left its fragments no free site, and 3 more layers gave no value. The 10 chances that a precursor reacts at a collision were 4.2 decades off, too high in 8, which misses, and is no better than guessing one value for all (rev-vdW-DF2 was 4.0 decades off, too high in 8, and misses). About half of those references are our estimates from the dose that saturates a face, whereas the calculation is for its best site. The 12 chances that H₂ or CH₄ reacts at a collision with a metal were 1.6 decades off, too high in 12, which passes (rev-vdW-DF2 was 1.0 decades off, too high in 10, and passes). The 43 full layers' densities were 27% off, which misses. On metals the outcome was right for 42 of 43 molecules that react on heating, and 18 of 27 that leave whole, which misses. Another 5 of its slowest cases hadn't ended. No rate was checked for a precursor of Mo, Ru or Hf, on a native oxide, or for any precursor on a layer.", "In r²SCAN+rVV10, 39 bound states moved by 0.02 eV on average (1% of the binding), and by 0.2 eV at most. The tops of 34 fastest reactions moved by 0.11 eV (11% of the barrier): four were lower by 0.1 to 0.5 eV, and three were higher, the worst by 0.8 and 1.2 eV. Once a slower reaction's top fell by 0.5 eV, which made it the fastest. Both searches share their potentials and their rules for sites, so they can miss the same path.", "Outside the rates, energies are electronic ones, extrapolated to no smearing, with no zero-point, thermal or entropy terms and no spin–orbit coupling. They hold for this slab and coverage, and the slab's size wasn't varied for this case.", "The face is one ideal slab, without steps, defects or impurities other than any that its description names, and it carries one such molecule in each cell.", "These are calculated steps on ideal slabs, and no forecast of whether or where a film grows, even where the methods agree. A rule that we built on such steps called 22 of 50 published cases of selective deposition rightly (44%), where always saying “no selectivity” gets 25.", "The Al₂O₃ slab isn't in its lowest form. The values here count from the slab as it was prepared, unless they say otherwise."], "doubts": ["This is one patch of 1.1 nm² of one glass, whose sites differ from each other and from other patches'."], "binding": {"value": {"quantity": "adsorption energy, which is negative where it binds. With its sign turned it's the barrier to desorption, if none lies in the way of adsorption", "eV": {"r²SCAN+rVV10": -1.44, "HSE06-D3(BJ)": -1.51, "optB88-vdW": -1.52, "rev-vdW-DF2": -1.32, "ωB97M-V": -1.55}, "agreement": "The slab's 5 methods with dispersion agree on the sign, and span 0.23 eV, or 16% of r²SCAN+rVV10's value."}, "relaxed_poses_above_the_lowest_in_r²SCAN+rVV10_eV": "0.00, 0.03, 0.03, 0.16, 0.18, 0.18, 0.43. These are the relaxations' own energies, before any search for a lower magnetic state.", "held_by": "1 bond between its N and the face's Al", "shortest_distances_Å": {"its N to the face's Al": 2.1}, "its_most_stretched_bond": "N–C, by 3%", "states": {"the surface alone": {"bonded_neighbours_Å": {"Al89": "O90 1.82, O81 1.85, O71 1.85, O56 1.88, O78 1.93"}, "bader_charges_e": {"Al89": 2.59}, "gap_eV": {"r²SCAN+rVV10": 4.59, "HSE06-D3(BJ)": 5.68}, "band_edges_from_the_vacuum_eV": {"r²SCAN+rVV10": {"highest_filled": -6.72, "lowest_empty": -2.14}, "HSE06-D3(BJ)": {"highest_filled": -7.6, "lowest_empty": -1.92}}, "dipole_e_Å": -0.24}, "the free molecule": {"bonded_neighbours_Å": {"N112": "H119 1.01, H120 1.01, C113 1.39", "H120": "N112 1.01"}, "bader_charges_e": {"N112": -1.15, "H120": 0.39}, "homo_lumo_gap_eV": {"r²SCAN+rVV10": 4.29, "HSE06-D3(BJ)": 5.05}}, "the bound molecule": {"bonded_neighbours_Å": {"Al89": "O90 1.82, O81 1.87, O71 1.89, O78 1.97, O56 2.08, N112 2.10", "N112": "H120 1.02, H119 1.02, C113 1.44, Al89 2.10", "H120": "N112 1.02"}, "bader_charges_e": {"Al89": 2.6, "N112": -1.22, "H120": 0.41, "sum over the atoms from the gas": 0.04}, "gap_eV": {"r²SCAN+rVV10": 4.61, "HSE06-D3(BJ)": 5.5}, "dipole_e_Å": 0.17}}, "vibrations": {"method": "r²SCAN+rVV10, harmonic, with imaginary wavenumbers written as negative", "moving_atoms": "C6H7N", "zero_point_energy_less_the_reactants_eV": 0.09, "wavenumbers_per_cm": [3528, 3442, 3187, 3176, 3169, 3162, 3157, 1643, 1635, 1632, 1525, 1498, 1377, 1365, 1247, 1202, 1181, 1161, 1092, 1065, 1048, 1020, 1007, 984, 917, 851, 821, 775, 717, 641, 622, 556, 539, 422, 381, 335, 187, 114, 96, 85, 56, 24]}, "positions_Å": "O56 8.60 5.93 13.54; O71 8.94 6.81 15.95; O78 6.47 7.15 14.86; O81 6.04 4.70 14.87; Al89 7.60 5.62 15.34; O90 8.65 4.13 15.41; N112 6.92 5.66 17.33; C113 6.28 4.50 17.89; C114 7.03 3.62 18.65; C115 6.44 2.45 19.13; C116 5.11 2.16 18.83; C117 4.37 3.06 18.07; C118 4.95 4.23 17.61; H119 6.30 6.48 17.36; H120 7.76 5.91 17.85; H121 8.09 3.80 18.84; H122 7.03 1.76 19.72; H123 4.66 1.25 19.19; H124 3.34 2.84 17.82; H125 4.37 4.92 17.00"}, "reactions": [{"sort": "condensation of its N–H with the face's O–H group", "equation": "OH* + aniline → NHPh* + H₂O", "reacting_bonds": {"where_the_path's_search_began": "in place of an OH bonded to one Al", "bonds_to_form": ["H120–O106", "Al75–N112"], "bonds_to_break": ["N112–H120"], "bonds_free_to_break_or_stay": ["Al75–O106"]}, "outcome": "One saddle was found on the path. The product has a lower form, which DFT relaxed from another start, and the way to it wasn't calculated.", "values": [{"quantity": "barrier, from the bound molecule to the highest saddle", "eV": {"r²SCAN+rVV10": 1.57, "HSE06-D3(BJ)": 1.6, "optB88-vdW": 1.61, "rev-vdW-DF2": 1.55, "ωB97M-V": 1.75}, "agreement": "The slab's 5 methods with dispersion span 0.20 eV, or 13% of r²SCAN+rVV10's value."}, {"quantity": "energy of the highest saddle, from the reactants apart", "eV": {"r²SCAN+rVV10": 0.12, "HSE06-D3(BJ)": 0.09, "optB88-vdW": 0.08, "rev-vdW-DF2": 0.23, "ωB97M-V": 0.2}, "agreement": "The slab's 5 methods with dispersion agree on the sign, and span 0.15 eV, or 125% of r²SCAN+rVV10's value."}, {"quantity": "reaction energy with all the products on the surface, from the reactants apart", "eV": {"r²SCAN+rVV10": -0.33, "HSE06-D3(BJ)": -0.44, "optB88-vdW": -0.4, "rev-vdW-DF2": -0.26, "ωB97M-V": -0.33}, "agreement": "The slab's 5 methods with dispersion agree on the sign, and span 0.18 eV, or 55% of r²SCAN+rVV10's value."}, {"quantity": "reaction energy with the by-product in the gas, from the reactants apart", "eV": {"r²SCAN+rVV10": 0.28, "HSE06-D3(BJ)": 0.16, "optB88-vdW": 0.21, "rev-vdW-DF2": 0.31, "ωB97M-V": 0.24}, "agreement": "The slab's 5 methods with dispersion agree on the sign, and span 0.15 eV, or 54% of r²SCAN+rVV10's value."}, {"quantity": "the same, with the product in its settled form", "eV": {"r²SCAN+rVV10": 0.14, "HSE06-D3(BJ)": -0.06, "optB88-vdW": 0.05, "rev-vdW-DF2": 0.18, "ωB97M-V": 0.05}, "agreement": "The slab's 5 methods with dispersion disagree on the sign, and span 0.24 eV, or 171% of r²SCAN+rVV10's value."}, {"quantity": "desorption energy of the by-product, which includes the surface's relaxation afterwards, with no barrier searched for", "eV": {"r²SCAN+rVV10": 0.61, "HSE06-D3(BJ)": 0.6, "optB88-vdW": 0.6, "rev-vdW-DF2": 0.57, "ωB97M-V": 0.57}, "agreement": "The slab's 5 methods with dispersion agree on the sign, and span 0.04 eV, or 7% of r²SCAN+rVV10's value."}], "states": [{"state": "the path's start", "is": "a minimum", "energy_eV": -0.38, "lengths_Å": {"H120–O106": 2.11, "Al75–N112": 2.11, "N112–H120": 1.02, "Al75–O106": 1.77}, "bonded_neighbours_Å": {"Al75": "O106 1.77, O90 1.78, O100 1.92, O77 1.94, N112 2.11", "O106": "H107 0.96, Al75 1.77", "N112": "H119 1.02, H120 1.02, C113 1.45, Al75 2.11", "H120": "N112 1.02"}, "bader_charges_e": {"Al75": 2.58, "O106": -1.4, "N112": -1.23, "H120": 0.43, "sum over the atoms from the gas": 0.01}, "gap_eV": {"r²SCAN+rVV10": 4.26, "HSE06-D3(BJ)": 4.96}, "dipole_e_Å": -0.12, "other_bonds_since_the_reactants": "Al75–O79 parted"}, {"state": "the saddle", "is": "a saddle", "energy_eV": 0.12, "lengths_Å": {"H120–O106": 1.21, "Al75–N112": 1.96, "N112–H120": 1.31, "Al75–O106": 2.01}, "angles_deg": {"N112–H120–O106": 142, "Al75–O106–H120": 72, "H120–N112–Al75": 72, "O106–Al75–N112": 73}, "imaginary_wavenumber_per_cm": 953, "bonded_neighbours_Å": {"Al75": "O90 1.77, O100 1.85, O77 1.93, O106 2.01, N112 1.96, H120 1.99", "O106": "H107 0.96, H120 1.21, Al75 2.01", "N112": "H119 1.02, H120 1.31, C113 1.40, Al75 1.96", "H120": "O106 1.21, N112 1.31, Al75 1.99"}, "bader_charges_e": {"Al75": 2.58, "O106": -1.3, "N112": -1.43, "H120": 0.56}, "gap_eV": {"r²SCAN+rVV10": 3.53, "HSE06-D3(BJ)": 4.22}, "dipole_e_Å": -0.12, "other_bonds_since_the_reactants": "Al75–O79 parted"}, {"state": "the path's end", "is": "a minimum", "energy_eV": -0.33, "lengths_Å": {"H120–O106": 0.99, "Al75–N112": 1.85, "N112–H120": 1.91, "Al75–O106": 3.27}, "bonded_neighbours_Å": {"Al75": "O90 1.77, O77 1.85, O100 1.87, O79 2.18, N112 1.85", "O106": "H107 0.96, H120 0.99", "N112": "H119 1.02, C113 1.40, Al75 1.85", "H120": "O106 0.99"}, "bader_charges_e": {"Al75": 2.57, "O106": -1.21, "N112": -1.47, "H120": 0.61}, "gap_eV": {"r²SCAN+rVV10": 3.09, "HSE06-D3(BJ)": 3.76}, "dipole_e_Å": -0.29}, {"state": "the surface after the step", "is": "a minimum", "lengths_Å": {"Al75–N112": 1.82}, "bonded_neighbours_Å": {"Al75": "O90 1.77, O77 1.86, O100 1.88, O79 2.23, N112 1.82", "N112": "H119 1.01, C113 1.38, Al75 1.82"}, "bader_charges_e": {"Al75": 2.57, "N112": -1.5}, "gap_eV": {"r²SCAN+rVV10": 2.66, "HSE06-D3(BJ)": 3.33}, "band_edges_from_the_vacuum_eV": {"r²SCAN+rVV10": {"highest_filled": -5.03, "lowest_empty": -2.37}, "HSE06-D3(BJ)": {"highest_filled": -5.47, "lowest_empty": -2.14}}, "dipole_e_Å": -0.39}, {"state": "the leaving gas", "is": "a molecule of H₂O", "lengths_Å": {"H120–O106": 0.96}, "bonded_neighbours_Å": {"O106": "H107 0.96, H120 0.96", "H120": "O106 0.96"}, "bader_charges_e": {"O106": -1.13, "H120": 0.57}, "homo_lumo_gap_eV": {"r²SCAN+rVV10": 7.22, "HSE06-D3(BJ)": 7.97}}, {"state": "the settled product", "bonded_neighbours_Å": {"Al75": "O90 1.80, O77 1.87, O100 1.93, O79 1.96, N112 1.84", "N112": "H119 1.01, C113 1.37, Al75 1.84"}, "bader_charges_e": {"Al75": 2.58, "N112": -1.49}, "gap_eV": {"r²SCAN+rVV10": 2.41, "HSE06-D3(BJ)": 3.05}, "dipole_e_Å": -0.4}], "vibrations_at_its_top": {"method": "r²SCAN+rVV10, harmonic, with imaginary wavenumbers written as negative", "moving_atoms": "C6H8AlNO", "zero_point_energy_less_the_reactants_eV": -0.05, "wavenumbers_per_cm": [3841, 3489, 3187, 3159, 3156, 3138, 3136, 1746, 1640, 1620, 1547, 1524, 1495, 1381, 1369, 1288, 1232, 1198, 1177, 1098, 1052, 1015, 994, 976, 906, 861, 851, 804, 773, 719, 698, 673, 626, 589, 557, 548, 510, 479, 439, 422, 356, 289, 257, 179, 170, 101, 86, 75, 64, 28, -948]}, "positions_Å": {"the saddle": "Al75 8.97 2.60 16.14; O77 9.41 1.08 15.03; O90 8.70 4.13 15.30; O100 7.58 1.43 16.51; O106 8.54 3.41 17.93; H107 8.31 4.34 17.94; N112 10.67 2.74 17.10; C113 11.31 1.68 17.76; C114 10.57 0.81 18.56; C115 11.20 -0.21 19.26; C116 12.57 -0.39 19.18; C117 13.31 0.48 18.38; C118 12.70 1.50 17.67; H119 11.34 3.37 16.67; H120 9.74 3.31 17.83; H121 9.50 0.98 18.68; H122 10.61 -0.87 19.90; H123 13.06 -1.19 19.72; H124 14.39 0.34 18.30; H125 13.28 2.18 17.06", "the surface after the step": "Al75 9.15 2.53 15.87; O77 9.42 0.93 14.96; O79 10.67 2.93 14.29; O90 8.65 4.14 15.34; O100 7.65 1.55 16.41; N112 10.33 2.72 17.25; C113 10.95 1.69 17.94; C114 10.20 0.71 18.60; C115 10.82 -0.35 19.27; C116 12.20 -0.45 19.31; C117 12.96 0.54 18.68; C118 12.36 1.58 18.01; H119 10.97 3.49 17.10; H121 9.12 0.82 18.64; H122 10.21 -1.08 19.79; H123 12.68 -1.27 19.83; H124 14.05 0.47 18.71; H125 12.96 2.34 17.51"}}, {"sort": "scission of its N–H bond", "equation": "aniline → NHPh* + H*, by N–H scission", "reacting_bonds": {"where_the_path's_search_began": "with the molecule's H brought to an O atom bonded to three Al, and its N to an Al atom bonded to five O, across the bond between those", "bonds_to_form": ["H120–O90", "N112–Al89"], "bonds_to_break": ["N112–H120"], "bonds_free_to_break_or_stay": ["O90–Al89"]}, "outcome": "One saddle was found on the path.", "doubts": ["Some of these results are doubtful; see the notes after them."], "values": [{"quantity": "barrier, from the bound molecule to the highest saddle", "eV": {"r²SCAN+rVV10": 1.32, "HSE06-D3(BJ)": 1.32, "optB88-vdW": 1.37, "rev-vdW-DF2": 1.29, "ωB97M-V": 1.47}, "agreement": "The slab's 5 methods with dispersion span 0.18 eV, or 14% of r²SCAN+rVV10's value."}, {"quantity": "energy of the highest saddle, from the reactants apart", "eV": {"r²SCAN+rVV10": -0.13, "HSE06-D3(BJ)": -0.18, "optB88-vdW": -0.15, "rev-vdW-DF2": -0.04, "ωB97M-V": -0.07}, "agreement": "The slab's 5 methods with dispersion agree on the sign, and span 0.14 eV, or 108% of r²SCAN+rVV10's value."}, {"quantity": "reaction energy with all the products on the surface, from the reactants apart", "eV": {"r²SCAN+rVV10": -0.71, "HSE06-D3(BJ)": -0.76, "optB88-vdW": -0.78, "rev-vdW-DF2": -0.62, "ωB97M-V": -0.78}, "agreement": "The slab's 5 methods with dispersion agree on the sign, and span 0.16 eV, or 23% of r²SCAN+rVV10's value."}], "states": [{"state": "the saddle", "is": "a saddle", "energy_eV": -0.13, "lengths_Å": {"H120–O90": 1.12, "N112–Al89": 1.97, "N112–H120": 1.44}, "angles_deg": {"N112–H120–O90": 145, "Al89–O90–H120": 69, "H120–N112–Al89": 66, "O90–Al89–N112": 76}, "imaginary_wavenumber_per_cm": 598, "bonded_neighbours_Å": {"Al89": "O71 1.86, O81 1.87, O78 1.90, O90 2.00, O56 2.17, H120 1.91, N112 1.97", "O90": "H120 1.12, Al75 1.87, Al54 1.95, Al89 2.00", "N112": "H119 1.01, C113 1.40, Al89 1.97", "H120": "O90 1.12, Al89 1.91"}, "bader_charges_e": {"Al89": 2.59, "O90": -1.59, "N112": -1.4, "H120": 0.57, "sum over the atoms from the gas": -0.13}, "gap_eV": {"r²SCAN+rVV10": 3.22, "HSE06-D3(BJ)": 3.88}, "dipole_e_Å": -0.16, "other_bonds_since_the_reactants": "O69–H108 formed, and O79–H108 parted"}, {"state": "the path's end", "is": "a minimum", "energy_eV": -0.71, "lengths_Å": {"H120–O90": 0.98, "N112–Al89": 1.86, "N112–H120": 2.93, "O90–Al89": 1.98}, "bonded_neighbours_Å": {"Al89": "N112 1.86, O81 1.87, O71 1.87, O78 1.92, O90 1.98", "O90": "H120 0.98, Al89 1.98, Al75 1.98, Al54 2.02", "N112": "H119 1.01, C113 1.38, Al89 1.86", "H120": "O90 0.98"}, "bader_charges_e": {"Al89": 2.59, "O90": -1.51, "N112": -1.45, "H120": 0.61, "sum over the atoms from the gas": -0.2}, "gap_eV": {"r²SCAN+rVV10": 2.66, "HSE06-D3(BJ)": 3.34}, "dipole_e_Å": -0.31, "other_bonds_since_the_reactants": "O69–H108 formed, and O56–Al89 and O79–H108 parted"}], "notes_on_the_results": {"doubts": ["By the path's start, O79–H108 parted too. The energies include that."]}}], "rates": {"about": "Rates are by transition-state theory, from each named method's energies on r²SCAN+rVV10's structures, with a value for each temperature. The spread is the range of the methods' logarithms. rev-vdW-DF2 and optB88-vdW are close kin, so their agreement shows little. Gases are ideal, with their translation, rigid rotation, symmetry number and spin. Calculated vibrations are r²SCAN+rVV10's harmonic ones, of the whole molecule and of the surface's light atoms that it engages. A small imaginary one counts as real, and any under 50 cm⁻¹ is raised to that. Estimated vibrations come from a rule of ours, which turns a gas's rigid motions into soft vibrations and is fitted to calculated ones, so their prefactors are only typical ones. On 919 calculated states, most of them outside that fit, it misses the free energy's thermal part by 12% on average (about 13-fold in a rate at 280 °C), and by far more with bulky ligands, so it's shifted to match a like calculated state where there is one. Every site is taken to cover 0.2 nm², to match the calculated one, to ignore its neighbours and to trap each molecule that strikes it while it's empty. Desorption follows from that by detailed balance. “At once” marks a constant over kT/h, about 10¹³ s⁻¹, where this theory fails and no spread is given. A reaction's rate is how fast an unreacted site is converted for good, if that were its only reaction. A product can fall back until its by-product leaves, or until a further step uses it up, which is assumed to take a second. Only the time that a site spends unreacted is counted, so a rate can exceed that step's. The rate includes the wait for a molecule, so it can't exceed the collisions, and methods that all reach that limit may still differ on the barrier. Tunnelling, other conformers and a weakly bound molecule's free gliding are left out, so the spread isn't the whole error. These are single steps on an ideal face, and not rates of growth.", "celsius": [150, 250, 350, 450], "gas_pressure_Pa": 10, "log10_collisions_with_a_site_per_second": [4.4, 4.4, 4.3, 4.3], "the_whole_molecule": {"vibrations": "calculated", "entropy_of_adsorption_J_per_mol_K_at_250_C_and_1_bar": -189, "desorption": {"log10_prefactor_per_second_at_250_C": 18.0, "arrhenius_activation_energy_eV_at_250_C": {"r²SCAN+rVV10": 1.31, "rev-vdW-DF2": 1.19, "optB88-vdW": 1.39, "HSE06-D3(BJ)": 1.37, "ωB97M-V": 1.41}, "log10_rate_constant_per_second": {"r²SCAN+rVV10": [2.4, 5.4, 7.4, 8.9], "rev-vdW-DF2": [3.9, 6.6, 8.4, 9.7], "optB88-vdW": [1.5, 4.7, 6.8, 8.3], "HSE06-D3(BJ)": [1.7, 4.8, 6.9, 8.4], "ωB97M-V": [1.2, 4.5, 6.6, 8.2], "spread": [2.7, 2.1, 1.8, 1.5]}}, "log10_share_of_sites_taken_if_it_did_not_react": {"r²SCAN+rVV10": [0.0, -1.1, -3.1, -4.6], "rev-vdW-DF2": [-0.1, -2.2, -4.1, -5.4], "optB88-vdW": [0.0, -0.5, -2.5, -4.0], "HSE06-D3(BJ)": [0.0, -0.6, -2.6, -4.1], "ωB97M-V": [0.0, -0.3, -2.3, -3.9], "spread": [0.1, 1.9, 1.8, 1.5]}}, "reactions": [{"equation": "OH* + aniline → NHPh* + H₂O", "vibrations": "calculated", "over_its_transition_state_from_the_bound_molecule": {"log10_prefactor_per_second_at_250_C": 12.6, "arrhenius_activation_energy_eV_at_250_C": {"r²SCAN+rVV10": 1.44, "rev-vdW-DF2": 1.42, "optB88-vdW": 1.48, "HSE06-D3(BJ)": 1.47, "ωB97M-V": 1.62}, "log10_rate_constant_per_second": {"r²SCAN+rVV10": [-1.3, 0.9, 2.6], "rev-vdW-DF2": [-4.4, -1.1, 1.1, 2.7], "optB88-vdW": [-5.0, -1.7, 0.6, 2.3], "HSE06-D3(BJ)": [-4.9, -1.6, 0.7, 2.3], "ωB97M-V": [-3.0, -0.5, 1.3]}}, "log10_reverse_rate_constant_per_second": {"r²SCAN+rVV10": [7.7, 8.5, 9.1, 9.5], "rev-vdW-DF2": [7.3, 8.2, 8.8, 9.2], "optB88-vdW": [7.4, 8.2, 8.9, 9.3], "HSE06-D3(BJ)": [7.7, 8.4, 8.9], "ωB97M-V": [7.7, 8.4, 8.9]}, "desorption_of_its_by_product": {"log10_prefactor_per_second_at_250_C": 15.7, "arrhenius_activation_energy_eV_at_250_C": {"r²SCAN+rVV10": 0.51, "rev-vdW-DF2": 0.47, "optB88-vdW": 0.5, "HSE06-D3(BJ)": 0.5, "ωB97M-V": 0.47}, "log10_rate_constant_per_second": {"r²SCAN+rVV10": [9.6, 10.8, 11.6, 12.1], "rev-vdW-DF2": [10.1, 11.2, 11.9, 12.4], "optB88-vdW": [9.7, 10.9, 11.6, 12.2], "HSE06-D3(BJ)": [9.8, 10.9, 11.7, 12.2], "ωB97M-V": [10.1, 11.2, 11.9, 12.4], "spread": [0.5, 0.4, 0.3, 0.3]}}, "log10_chance_that_a_colliding_molecule_reacts_before_it_leaves": {"rev-vdW-DF2": [-8.2, -7.7, -7.3], "optB88-vdW": [-6.2, -6.0], "HSE06-D3(BJ)": [-6.6, -6.4, -6.1], "ωB97M-V": [-8.0, -7.5, -7.2, -6.9]}, "log10_rate_per_site_per_second_if_it_were_the_only_reaction": {"rev-vdW-DF2": [-4.5, -3.3, -3.0, -2.7], "optB88-vdW": [-5.0, -2.1, -1.8, -1.7], "HSE06-D3(BJ)": [-4.9, -1.9, -1.8], "ωB97M-V": [-3.4, -2.8, -2.6]}}, {"equation": "aniline → NHPh* + H*, by N–H scission", "note": "By r²SCAN+rVV10 at 150 °C its product mostly falls back, so its rate rests on the assumed further step, and would be higher if that is quicker.", "vibrations": "calculated and estimated", "over_its_transition_state_from_the_bound_molecule": {"log10_prefactor_per_second_at_250_C": 12.6, "log10_rate_constant_per_second": {"r²SCAN+rVV10": [-1.6, 1.1, 3.0, 4.3], "rev-vdW-DF2": [-1.2, 1.4, 3.2, 4.5], "optB88-vdW": [0.6, 2.6, 3.9], "HSE06-D3(BJ)": [-1.7, 1.1, 2.9, 4.3], "ωB97M-V": [-3.4, -0.4, 1.7, 3.2]}}, "log10_rate_per_site_per_second_if_it_were_the_only_reaction": {"r²SCAN+rVV10": [-7.8, -7.5, -8.6, -9.4], "rev-vdW-DF2": [-7.6, -8.4, -9.4, -10.0], "optB88-vdW": [-7.9, -8.0, -8.9], "HSE06-D3(BJ)": [-8.0, -7.1, -8.2, -9.0], "ωB97M-V": [-8.2, -7.1, -8.0, -8.9]}}]}, "run_times": ["placing of the adsorbate's starts, by geometry alone: 2 s on 4 vCPUs (AMD EPYC).", "relaxations with a learned potential, and not DFT, 2 runs (125 atoms): 2 to 72 s each on one shared H100.", "anneals by molecular dynamics, and relaxations with a learned potential, and not DFT, 3 runs (122 to 125 atoms): 38 to 67 s each on one shared H100.", "search for poses with the learned potential PET-MAD-S 1.6.0 and D3 (125 atoms): 2,625 s on 16 vCPUs (AMD EPYC).", "r²SCAN+rVV10 relaxation, with the learned potential PET-MAD choosing the steps, 14 runs (111 to 125 atoms): 32 to 106 s each on 16 vCPUs (AMD EPYC).", "r²SCAN+rVV10 single point, with a search for lower electronic states, 14 runs (111 to 125 atoms): 35 to 111 s each on 16 vCPUs (AMD EPYC, Intel Xeon).", "r²SCAN+rVV10 relaxation of a molecule in the DFT code, with the learned potential PET-MAD choosing the steps, 2 runs (3 to 14 atoms): 16 to 25 s each on 8 vCPUs (AMD EPYC).", "r²SCAN+rVV10 single point of a molecule in the DFT code, with a search for lower electronic states, 2 runs (3 to 14 atoms): 21 to 39 s each on 8 vCPUs (AMD EPYC).", "search for the step's paths with the learned potential PET-MAD and D3(BJ), 2 runs (125 atoms): 5,646 to 6,574 s each on 16 vCPUs (AMD EPYC, Intel Xeon).", "first guesses at the step's saddles with the learned potential PET-MAD and D3(BJ), 2 runs (125 atoms): 430 to 517 s each on 16 vCPUs (AMD EPYC).", "searches for saddles and their ends with a learned potential, and not DFT, 6 runs (125 atoms): 38 to 317 s each on one shared H100.", "turning groups about their bonds, with no energies, 2 runs: 2 s each on 4 vCPUs (Intel Xeon).", "checks of the proposed structures with the learned potential PET-MAD and D3(BJ), 2 runs (125 atoms): 288 to 562 s each on 8 vCPUs (AMD EPYC).", "r²SCAN+rVV10 search for saddles and their ends in the DFT code, with the learned potential PET-MAD choosing the steps, 2 runs (125 atoms): 790 to 1,261 s each on 16 vCPUs (AMD EPYC).", "rev-vdW-DF2 single point of a molecule in the DFT code, with a search for lower electronic states, 2 runs (3 to 14 atoms): 18 to 20 s each on 8 vCPUs (AMD EPYC).", "optB88-vdW single point of a molecule in the DFT code, with a search for lower electronic states, 2 runs (3 to 14 atoms): 14 to 19 s each on 8 vCPUs (AMD EPYC).", "HSE06-D3(BJ) single point of a molecule in the DFT code, with a search for lower electronic states, 2 runs (3 to 14 atoms): 19 to 25 s each on 8 vCPUs (AMD EPYC).", "ωB97M-V single point of a molecule in the DFT code, with a search for lower electronic states, 2 runs (3 to 14 atoms): 59 to 61 s each on 8 vCPUs (AMD EPYC, Intel Xeon).", "rev-vdW-DF2 single point, with a search for lower electronic states, 3 runs (111 to 125 atoms): 29 to 113 s each on 16 vCPUs (AMD EPYC).", "optB88-vdW single point, with a search for lower electronic states, 3 runs (111 to 125 atoms): 42 to 49 s each on 16 vCPUs (AMD EPYC, Intel Xeon).", "HSE06-D3(BJ) single point, with a search for lower electronic states, 2 runs (111 to 125 atoms): 15 to 17 s each on one H200.", "ωB97M-V single point, with a search for lower electronic states, 2 runs (111 to 125 atoms): 23 to 27 s each on one H200.", "rev-vdW-DF2 single points on 3 structures in the DFT code, with a search for lower electronic states (125 atoms): 131 s on 16 vCPUs (AMD EPYC).", "optB88-vdW single points on 3 structures in the DFT code, with a search for lower electronic states (125 atoms): 184 s on 16 vCPUs (AMD EPYC).", "HSE06-D3(BJ) single points on 3 structures in the DFT code, with a search for lower electronic states (125 atoms): 49 s on one H200.", "ωB97M-V single points on 3 structures in the DFT code, with a search for lower electronic states (125 atoms): 76 s on one H200.", "rev-vdW-DF2 single points on 4 structures in the DFT code, with a search for lower electronic states (125 atoms): 137 s on 16 vCPUs (AMD EPYC).", "optB88-vdW single points on 4 structures in the DFT code, with a search for lower electronic states (125 atoms): 149 s on 16 vCPUs (AMD EPYC).", "HSE06-D3(BJ) single points on 4 structures in the DFT code, with a search for lower electronic states (125 atoms): 56 s on one H200.", "ωB97M-V single points on 4 structures in the DFT code, with a search for lower electronic states (125 atoms): 95 s on one H200.", "r²SCAN+rVV10 force constants by finite differences in the DFT code, 9 runs (111 to 125 atoms): 99 to 826 s each on 16 vCPUs (AMD EPYC, Intel Xeon).", "r²SCAN+rVV10 force constants by finite differences in the DFT code, 2 runs (3 to 14 atoms): 47 to 373 s each on 8 vCPUs (AMD EPYC).", "HSE06-D3(BJ) single point, with a search for lower electronic states (122 atoms): 210 s on 16 vCPUs (AMD EPYC).", "ωB97M-V single point, with a search for lower electronic states (122 atoms): 560 s on 16 vCPUs (AMD EPYC)."]}